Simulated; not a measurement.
{"formula": "Li2Ba2RuO6", "space_group": "C2/m", "property": "magnetic ground state among collinear orders", "method": {"name": "r²SCAN", "program": "dft", "known_error": "On oxides and halides that come out as metals without a U in our tests, it told rightly whether a magnet has a net moment or is an antiferromagnet in 25 of 44, and gave moments to 32 of 38 that have no magnetic order. Its competing phases and elements may have used any of our builds. Put on one zero, their energies agreed within 0.13 meV per atom in nine of ten, but about one magnetic run in fifty ended in another state."}, "notes": ["The moments are spins alone, and a site's is that within a sphere whose radius is about 0.4 of its atom's shortest bond. That holds only a third to three quarters of a 4d or 5d ion's spin.", "A label such as O2 counts that element's sites, in the structure's order.", "The polarisation is averaged over about 0.1 eV.", "Without a U, r²SCAN can turn an insulating oxide or halide with moments into a metal.", "r²SCAN can give a metal moments that are too large, or that the real one lacks, and can choose the wrong order."], "caution": "Some of these results are doubtful; see the notes after them.", "structure": {"cell": {"a": 9.762, "b": 5.786, "c": 6.652, "beta": 131.84}, "sites": [["Li", "4i", 0.4573, 0, 0.303], ["Ba", "4i", 0.2371, 0, 0.7031], ["Ru", "2a", 0, 0, 0], ["O", "4i", 0.2641, 0, 0.3054], ["O", "8j", 0.0255, 0.2334, 0.823]], "relaxed_in": "r²SCAN", "starting_structure": "a calculated one from the Alexandria database"}, "values": {"magnetic_order": "ferromagnetic", "kind_of_order_is_decided_in_this_method": true, "net_moment_μB_per_formula_unit": 2.0, "magnetisation_T": 0.17, "site_moments_μB": {"Ru": 1.08, "O2": 0.08, "O1": 0.04}, "spin_polarisation_at_fermi_level_percent": 100, "whole_band_gap_of_the_insulating_spin_eV": 1.33, "list_of_orders_from_another_structure_or_filling": [{"order": "parallel spins", "energy_meV_per_magnetic_atom": 0}, {"order": "spins opposed in none of the Ru–Ru pairs at 5.74 Å and all at 6.04 Å", "energy_meV_per_magnetic_atom": 4.4}, {"order": "spins opposed in 1/3 of the Ru–Ru pairs at 5.74 Å and 1/6 at 6.04 Å", "energy_meV_per_magnetic_atom": 13.1}, {"order": "spins opposed in 2/3 of the Ru–Ru pairs at 5.74 Å and 1/3 at 6.04 Å", "energy_meV_per_magnetic_atom": 25}]}, "ground_state": {"method": "r²SCAN", "program": "dft", "energy_above_hull_meV_per_atom": 39}, "notes_on_the_results": {"notes": ["By their coarse meshes of k-points, the list's energies can be several meV off.", "The runs in the list of orders had another structure, spin state or filling of the orbitals than the ground state, so their energies don't measure the coupling of its spins.", "The crystal's relaxation began in space group R-3m with 11 atoms in the primitive cell, and didn't keep that symmetry.", "This is the lowest state found from eight collinear starts. The list's distances and energies, per Ru, are from rougher runs with fewer k-points, on the structure to which parallel spins first relaxed. One opposed order ends in a cell of another shape, which differs from this one by a strain of up to 13%, and lies 105 meV per Ru above this state. That isn't a coupling of the spins. The list leaves out further states, from +27 up.", "Parallel spins gain 103 meV per Ru on leaving the crystal's symmetry, under which the electrons share a degenerate level's orbitals equally. That comes from filling some of those orbitals rather than others, together with the distortion, and mostly from the filling if the atoms hardly move.", "It is a half-metal, with its gap in the minority spin.", "The ground state leaves out spin–orbit coupling, which is strong on Ru, and can change or remove the moments, and with them the order and any gap."]}}